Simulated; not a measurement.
{"formula": "Ga2Ge2O7", "space_group": "C2/m", "property": "Raman spectrum", "method": {"name": "harmonic modes at Γ, from force constants, Born charges and Raman tensors by perturbation theory in r²SCAN, with Placzek's formula for a powder's areas at 532 nm and 300 K, off resonance", "program": "The DFT code, with our own scripts for the modes, their symmetries and their areas", "known_error": "In our tests on 40 insulators, half of 110 measured Raman lines were met within 1.4%, and nine in ten within 7%; none of those crystals had an imaginary mode at Γ."}, "notes": ["Strongest means of largest area. Widths aren't calculated, and a narrow line may stand taller.", "Only a few kinds of bond are examined in naming a mode's motion, so it may also stretch others.", "Wavevectors q are in the reciprocal axes of the conventional cell. After ≡ comes the shortest equivalent one.", "The remaining notes are on the crystal's structure and ground state.", "The gap in r²SCAN is typically 20 to 30% too narrow, by our tests."], "caution": "Some of these results are doubtful; see the notes after them.", "structure": {"cell": {"a": 6.114, "b": 8.454, "c": 4.888, "beta": 101.78}, "sites": [["Ga", "4g", 0, 0.309, 0], ["Ge", "4i", 0.2488, 0, 0.3944], ["O", "2c", 0, 0, 0.5], ["O", "4i", 0.4291, 0, 0.7354], ["O", "8j", 0.2362, 0.1771, 0.2017]], "relaxed_in": "r²SCAN", "starting_structure": "a calculated one from the Open Quantum Materials Database"}, "values": {"lines_allowed_by_symmetry": 15, "strongest_line_cm-1": null, "strongest_line_percent_of_area": null, "strongest_line_efficiency_1e-9_per_cm_per_sr": null, "total_efficiency_1e-9_per_cm_per_sr": null, "lines": [{"frequency_cm-1": 125, "symmetry": "Bg", "area_percent_of_strongest": null, "kinetic_energy_and_motion": "O 55%, Ge 36%; turns Ge₂O₇ groups"}, {"frequency_cm-1": 156, "symmetry": "Bg", "area_percent_of_strongest": null, "kinetic_energy_and_motion": "Ga 95%"}, {"frequency_cm-1": 206, "symmetry": "Ag", "area_percent_of_strongest": null, "kinetic_energy_and_motion": "Ga 68%, Ge 26%"}, {"frequency_cm-1": 207, "symmetry": "Bg", "area_percent_of_strongest": null, "kinetic_energy_and_motion": "Ga 58%, O 37%"}, {"frequency_cm-1": 291, "symmetry": "Ag", "area_percent_of_strongest": null, "kinetic_energy_and_motion": "Ge 63%, Ga 19%, O 18%; turns Ge₂O₇ groups"}, {"frequency_cm-1": 311, "symmetry": "Ag", "area_percent_of_strongest": null, "kinetic_energy_and_motion": "O 87%; bends Ge₂O₇ groups"}, {"frequency_cm-1": 315, "symmetry": "Bg", "area_percent_of_strongest": null, "kinetic_energy_and_motion": "O 82%, Ge 17%; bends Ge₂O₇ groups"}, {"frequency_cm-1": 365, "symmetry": "Ag", "area_percent_of_strongest": null, "kinetic_energy_and_motion": "O 84%; bends Ge₂O₇ groups"}, {"frequency_cm-1": 387, "symmetry": "Ag", "area_percent_of_strongest": null, "kinetic_energy_and_motion": "Ge 66%, O 27%; stretches Ge–O symmetrically"}, {"frequency_cm-1": 399, "symmetry": "Bg", "area_percent_of_strongest": null, "kinetic_energy_and_motion": "Ga 36%, O 32%, Ge 32%"}, {"frequency_cm-1": 528, "symmetry": "Bg", "area_percent_of_strongest": null, "kinetic_energy_and_motion": "O 99%; bends Ge₂O₇ groups"}, {"frequency_cm-1": 540, "symmetry": "Ag", "area_percent_of_strongest": null, "kinetic_energy_and_motion": "O 85%; bends Ge₂O₇ groups"}, {"frequency_cm-1": 763, "symmetry": "Ag", "area_percent_of_strongest": null, "kinetic_energy_and_motion": "O 95%; stretches Ge–O"}, {"frequency_cm-1": 865, "symmetry": "Bg", "area_percent_of_strongest": null, "kinetic_energy_and_motion": "O 91%; stretches Ge–O antisymmetrically"}, {"frequency_cm-1": 875, "symmetry": "Ag", "area_percent_of_strongest": null, "kinetic_energy_and_motion": "O 96%; stretches Ge–O"}], "optical_modes_by_where_symmetry_allows_them": {"Raman": "8Ag + 7Bg", "infrared": "6Au + 9Bu"}, "mean_electronic_permittivity": 3.57}, "ground_state": {"method": "r²SCAN", "program": "dft", "energy_above_hull_meV_per_atom": 82, "magnetic_order": "none"}, "notes_on_the_results": {"notes": ["By the unsettled areas, the line of largest area, at 311 cm⁻¹ and of symmetry Ag, has an efficiency of 44.8 × 10⁻⁹ per cm and steradian, and 21% of the area of all the lines. Together, they have 214 × 10⁻⁹ per cm and steradian.", "The line at 875 cm⁻¹ is 79% as strong as the strongest, so the calculation's error could make them change places.", "No strongest line or area counts as a value, since the structure is unstable as calculated.", "In the vibration at 311 cm⁻¹, with the largest move of an atom taken as 0.1 Å, the first-order changes of length include +0.01 to +0.02 Å for Ge–O (1.70 to 1.80 Å long) and −0.01 to +0.02 Å for Ga–O (1.93 to 2.06 Å long).", "For the three strongest lines by the unsettled areas, the sites with at least 15% of the kinetic energy are: O3 (86%) in the Ag line at 311 cm⁻¹; O3 (95%) in the Ag line at 875 cm⁻¹; O2 (90%) in the Ag line at 763 cm⁻¹. An element's sites are numbered in the structure's order.", "An imaginary frequency means that in r²SCAN the crystal would distort along that vibration. Moving the atoms along the vibration at 69i cm⁻¹ would lower the space group to Cm.", "An imaginary mode, Bu at 69i cm⁻¹, isn't Raman-active, and so isn't among the lines.", "Its harmonic spectrum, by frozen waves, has a mode of 70i cm⁻¹ at q = (1, 0, 1/2) ≡ (0, 1, 1/2), so the crystal may distort at 0 K, and all of this is for the undistorted structure.", "The remaining notes are on the crystal's structure and ground state.", "Another structure of this formula, one built by analogy in space group C2/c, lies 47 meV per atom below the crystal."]}, "run_times": {"this_property": ["r²SCAN DFPT Γ-point phonons, permittivity and Born charges with their ground state (11 atoms, 80 k-points, further k-points of its own for the field's response): 24 s on 16 vCPUs (Intel Xeon).", "r²SCAN DFPT Raman tensors and χ⁽²⁾ with their ground state (11 atoms, 36 k-points, 5×5×5 k-mesh for the density and further k-points of its own for the field's response): 2.0 min on 16 vCPUs (Intel Xeon).", "Together these used 38 vCPU-minutes."]}}